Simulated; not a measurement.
{"formula": "Sc2Ir5B4", "space_group": "Fmmm", "property": "Mössbauer parameters", "of": {"nucleus": "193Ir"}, "method": {"name": "r²SCAN", "program": "dft", "known_error": "These runs use's own PAW data, which differ from the ground state's."}, "notes": ["Spin–orbit coupling is left out, which can move the gradients at and beside Ir. In our tests it moved some heavy elements' by next to nothing, and Bi's in Bi₂Se₃ by over half.", "Where the asymmetry is near 1, the signs and Vzz's axis say little."], "values": {"sites": {"Ir1": {"isomer_shift_mm_per_s": 0.64, "quadrupole_splitting_mm_per_s": 3.65, "Vzz_1e21_V_per_m2": 21.7, "asymmetry": 0.76, "Vzz_axis": "along a"}, "Ir2": {"isomer_shift_mm_per_s": -0.51, "quadrupole_splitting_mm_per_s": -1.67, "Vzz_1e21_V_per_m2": -10.7, "asymmetry": 0.32, "Vzz_axis": "at 46° to its shortest bond (to B)"}, "Ir3": {"isomer_shift_mm_per_s": 0.92, "quadrupole_splitting_mm_per_s": -2.48, "Vzz_1e21_V_per_m2": -14.1, "asymmetry": 0.96, "Vzz_axis": "along a"}}, "mean_isomer_shift_mm_per_s": 0.29}, "structure": {"cell": {"a": 5.411, "b": 9.439, "c": 11.304}, "sites": [["Sc", "8i", 0, 0, 0.3644], ["Ir", "4a", 0, 0, 0], ["Ir", "8e", 0.25, 0.25, 0], ["Ir", "8f", 0.25, 0.25, 0.25], ["B", "16m", 0, 0.151, 0.1361]], "relaxed_in": "r²SCAN", "starting_structure": "a calculated one, made by putting other elements into a structure from the Materials Project or the Crystallography Open Database and relaxing it with the learned potential PET-OMat"}, "ground_state": {"method": "r²SCAN", "program": "dft", "energy_above_hull_meV_per_atom": 53, "magnetic_order": "none"}, "notes_on_the_results": {"notes": ["The parameters are for atoms at rest. Velocities are for the γ ray of 73 keV. The splitting has the sign of eQVzz, for the ground level's tabulated quadrupole moment Q of +751 mb (Stone, IAEA, INDC(NDS)-0833, 2021). A site's number counts its element's sites in the structure's order.", "By Löwdin's projections in the DFT code, Ir1's d orbitals hold 7.86 electrons, and dxy + dx²−y² − (dxz + dyz)/2 − dz² is −0.27, with z along the axis of Vzz; Ir2's d orbitals hold 7.89 electrons, and dxy + dx²−y² − (dxz + dyz)/2 − dz² is +0.14, with z along the axis of Vzz; Ir3's d orbitals hold 7.84 electrons, and dxy + dx²−y² − (dxz + dyz)/2 − dz² is +0.16, with z along the axis of Vzz. These counts move charge from anions to cations, so they compare only between sites with like neighbours, and to about 0.03 electron. A positive imbalance makes Vzz more positive, but uneven p orbitals, which aren't counted, often outweigh it.", "The isomer shift is against Ir metal, from the density at the nucleus by a straight line that is fitted to the measured shifts of 7 sites. So few sites make the known error itself unsure, and five of them are complex ions, which we calculated in salts of our own choice."]}, "run_times": {"this_property": ["r²SCAN single point with electric field gradients (11 atoms, 1,372 k-points): 89 s on 4 vCPUs (Intel Xeon).", "r²SCAN single point with electric field gradients on a coarser k-mesh as a check (11 atoms, 9×9×9 k-mesh): 43 s on 4 vCPUs (Intel Xeon).", "r²SCAN single point (11 atoms, 9×9×9 k-mesh): 11 s on 16 vCPUs (AMD EPYC).", "Together these used 12 vCPU-minutes."]}}